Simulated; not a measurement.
{"material": "amorphous Si₈₇Mg₁₃ oxynitride with 80% N", "nominal_atomic_percent": {"Mg": 5.57, "N": 45.75, "O": 11.44, "Si": 37.25}, "how_its_cells_were_made": "The learned potential PET-MAD-S 1.6 cooled 6 melts of about 100 atoms (starting temperature 3800 to 4300 K) at 83 to 95 K/ps, with its pressure corrected to DFT's, to 45% of their starting temperature, and then to 300 K in a few ps. VASP, in r²SCAN+rVV10 without spin, then relaxed each glass's atoms and volume at 0 K. Springs kept the hot anions from pairing. So fast a quench leaves more disorder than a real glass has, and the composition may really crystallise or unmix.", "cell": "Number 5 of 6. One cell's values scatter about the glass's.", "atoms_in_the_cell": {"Mg": 6, "N": 46, "O": 11, "Si": 37}, "structure": {"method": "A learned potential's quench, last relaxed in r²SCAN+rVV10 by our DFT code.", "cubic_cell_side_angstrom": 10.496, "positions_angstrom": {"Mg": [[4.95, 0.48, 3.39], [4.21, 5.99, 4.19], [8.48, 7.92, 1.08], [0.15, 5.61, 10.47], [6.24, 4.81, 1.56], [2.28, 1.03, 7.52]], "N": [[4.86, 4.15, 4.68], [8.63, 8.14, 3.04], [7.88, 10.24, 10.01], [2.0, 10.0, 0.59], [8.17, 6.66, 5.47], [6.43, 4.28, 9.71], [6.05, 1.67, 0.07], [0.84, 2.64, 4.56], [8.71, 1.86, 6.05], [4.61, 9.81, 4.9], [10.12, 0.09, 3.7], [10.48, 4.16, 9.17], [9.97, 9.25, 0.89], [2.57, 5.29, 2.93], [6.3, 8.74, 1.16], [6.05, 7.61, 3.89], [7.73, 0.49, 2.16], [9.88, 9.72, 6.21], [0.18, 7.11, 6.8], [9.1, 2.62, 3.54], [0.11, 9.41, 8.91], [5.74, 9.25, 8.92], [4.56, 0.35, 1.4], [3.36, 2.43, 6.38], [3.36, 9.61, 7.29], [4.47, 3.5, 1.71], [9.85, 4.34, 6.26], [7.33, 0.3, 7.29], [8.54, 5.95, 0.28], [5.91, 8.07, 6.53], [1.76, 8.64, 4.96], [7.7, 5.47, 2.91], [0.44, 6.11, 4.5], [1.94, 0.47, 5.39], [4.88, 6.18, 2.03], [10.42, 4.87, 1.9], [8.33, 2.41, 8.9], [6.23, 3.01, 7.1], [0.02, 1.32, 10.22], [7.88, 3.32, 1.27], [1.29, 7.23, 10.38], [8.28, 8.27, 7.91], [7.47, 9.93, 4.71], [7.29, 5.74, 7.88], [3.87, 8.19, 0.03], [4.6, 4.83, 7.31]], "O": [[1.9, 4.73, 7.33], [2.94, 6.48, 5.83], [0.56, 2.3, 7.7], [6.09, 6.76, 9.9], [3.24, 6.84, 8.4], [3.16, 5.39, 0.08], [3.86, 8.66, 2.55], [6.15, 2.2, 3.29], [1.15, 1.76, 2.06], [2.9, 1.97, 0.01], [3.55, 1.97, 3.73]], "Si": [[0.95, 5.32, 3.09], [8.42, 0.14, 5.95], [2.43, 2.06, 5.03], [7.72, 6.92, 3.77], [1.4, 7.12, 5.53], [0.09, 1.72, 3.27], [9.7, 2.96, 5.2], [9.58, 10.3, 10.14], [9.97, 8.58, 7.53], [3.19, 5.69, 7.29], [7.35, 5.78, 9.61], [0.49, 4.03, 7.58], [4.71, 3.43, 6.23], [9.73, 5.99, 5.77], [2.86, 6.92, 10.0], [7.59, 2.01, 7.37], [10.05, 2.54, 9.14], [3.61, 5.12, 1.62], [8.55, 9.79, 3.27], [3.08, 9.65, 5.58], [1.52, 1.15, 0.59], [6.03, 8.94, 5.0], [3.5, 9.48, 1.15], [6.11, 4.47, 7.99], [5.52, 8.2, 10.22], [7.37, 9.64, 8.51], [4.84, 8.96, 7.54], [7.72, 2.18, 2.61], [4.73, 3.12, 3.41], [6.65, 0.08, 0.82], [0.81, 8.8, 10.48], [0.58, 9.94, 4.99], [7.38, 7.15, 6.93], [7.24, 2.85, 10.19], [8.75, 4.9, 1.73], [5.27, 7.78, 2.36], [4.44, 1.94, 0.71]]}}, "density": {"method": "The volume that VASP's r²SCAN+rVV10 gave after the learned potential's quench.", "known_error": "It was 4% from the measured density (root mean square) in 45 oxide glasses and dense films.", "g_per_cm3": 2.88}, "thermal_conductivity": {"method": "Calculated by the harmonic theory of Allen and Feldman, in r²SCAN+rVV10 without spin, by our plane-wave PAW DFT code. That relaxed the cell's atoms again at its volume, to 0.003 eV/Å, and found its force constants by perturbation theory, at 500 eV and Γ. They were interpolated to 4×4×4 wavevectors, with the long-ranged forces of the Born charges. A mode's diffusivity sums its couplings to the others by the heat flux, and we gave that sum's delta function a Gaussian's standard deviation of 1.7 meV, which is four spacings of the lower half of the modes. The modes have Bose–Einstein statistics, and the structure is frozen at every temperature. Anharmonicity, the long free paths of sound waves, any electrons' heat and a film's interfaces are left out.", "known_error": "It usually reads low, and it failed its check on films. For about 55 bulk oxide glasses at room temperature, it gave a median 0.8 of the measured value, and 0.65 to 1.1 for eight in ten. About a quarter of those were measured as diffusivities, which we multiplied by our own heat capacities. For 19 oxide and nitride films the median was 0.8 too, but that range was 0.5 to 1.6, and it predicted the changes between one laboratory's films no better than assuming none. In–Zn and In–Ga–Zn oxides read 0.45 to 0.75, and no oxide of Hf or Zr could be checked. Other temperatures are nearly unchecked, and the cold values can be much lower still, as Si₃N₄'s was at 100 K.", "cautions": ["Some of these results are doubtful; see the notes after them."], "at_300_k_w_per_m_k": 1.25, "along_x_y_and_z_at_300_k_w_per_m_k": [1.4, 1.2, 1.16], "by_temperature_w_per_m_k": {"100 K": 0.463, "150 K": 0.747, "200 K": 0.967, "250 K": 1.13, "300 K": 1.25, "400 K": 1.42, "500 K": 1.52, "600 K": 1.59}, "notes_on_the_results": {"cautions": ["In this cell, halving or doubling the Gaussian changes the value at 100 K by 11%."]}}, "dielectric_response": {"method": "Perturbation theory in r²SCAN+rVV10 by our DFT code, on a shifted 2×2×2 mesh, with the ions' part from the harmonic modes at Γ. One soft mode can dominate that part in a cell.", "known_error": "These weren't themselves checked against measurements. In 356 oxide cells both constants were a median 2% above those of a method in VASP, whose static constant erred by about 25% against measured oxides. That one was 1.6 to 1.8 times too high for five of nine films with much La or Zr, and only 0.4 to 0.6 of the four highest measured constants, those of Nb₂O₅, SrTa₂O₆, LaLuO₃ and a bismuth borate.", "electronic_dielectric_constant": 3.68, "static_dielectric_constant": 8.18, "mean_born_charges_e": {"Mg": 2.07, "N": -2.37, "O": -2.01, "Si": 3.2}}, "run_times": ["r²SCAN+rVV10 relaxation, perturbation theory with a field and Allen–Feldman sums in our DFT code (100 atoms): 410 s on 16 vCPUs (AMD EPYC)."]}